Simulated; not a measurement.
{"formula": "Ru2ZnSi", "space_group": "Cmcm", "property": "Bader charges", "method": {"name": "r²SCAN, with Bader's analysis of the density", "program": "our DFT code", "known_error": "In our tests on over 100 crystals, our DFT code's and VASP's mean charges of an element differed by 0.01 e in the median, and by about 0.3 e at most, in perchlorates, where our DFT code's match a calculation with all the electrons."}, "notes": ["A Bader charge is not an oxidation state: in a salt it's usually smaller, and in an alloy it also counts how the atoms share the space.", "Our own script averages the atoms' charges, and gives any maximum of the density on a bond between two like atoms of a non-metal or metalloid to those atoms.", "Electrons between the atoms, as in an electride, count as an atom's unless the density has a maximum there."], "values": {"mean_charges_e": {"Ru": -0.67, "Zn": 0.37, "Si": 0.96}, "mean_basin_volumes_Å3": {"Ru": 16.4, "Zn": 11.2, "Si": 9.4}}, "structure": {"cell": {"a": 2.919, "b": 10.508, "c": 6.98}, "sites": [["Ru", "8f", 0, 0.1342, 0.0161], ["Zn", "4c", 0, 0.4801, 0.25], ["Si", "4c", 0, 0.7302, 0.25]], "relaxed_in": "r²SCAN", "starting_structure": "a calculated one from the Alexandria database"}, "ground_state": {"method": "r²SCAN", "program": "our DFT code", "energy_above_hull_meV_per_atom": 31, "magnetic_order": "none"}, "run_times": {"this_property": ["Our DFT code, r²SCAN single point with Bader charges (8 atoms, 864 k-points): 40 s on 4 vCPUs (AMD EPYC)."]}}